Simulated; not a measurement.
{"formula": "Ca2VN3", "space_group": "Cmc2_1", "property": "effective masses", "method": {"name": "r²SCAN without spin–orbit coupling or phonons, as the bare bands' conductivity masses, averaged over each edge's carriers at 300 K", "program": "The DFT code and BoltzTraP2 26.3.1", "known_error": "In our tests against HSE06 with spin–orbit coupling, r²SCAN's mean masses were 8% off for the electrons of 12 semiconductors and 13% off for the holes of nine, which were mostly too light."}, "notes": ["A carrier's mass is the harmonic mean over directions.", "The distance to the next band is the least at one k-point, among the states within 0.1 eV of the edge.", "Coordinates of k are in the reciprocal axes of the conventional cell.", "The remaining notes are on the crystal's structure and ground state.", "The gap in r²SCAN is typically 20 to 30% too narrow, by our tests."], "caution": "The crystal's structure or ground state is in some doubt; see the notes after the results.", "structure": {"cell": {"a": 10.998, "b": 6.389, "c": 5.137}, "sites": [["Ca", "8b", 0.1598, 0.1748, 0], ["V", "4a", 0, 0.342, 0.4656], ["N", "4a", 0, 0.3947, 0.1184], ["N", "8b", 0.1363, 0.1962, 0.5207]], "relaxed_in": "r²SCAN", "starting_structure": "a guess, made by putting other elements into another crystal's structure, and relaxing or resizing it with learned potentials"}, "values": {"electron_mass_mₑ": 2.2, "electron_masses_by_direction_mₑ": {"along c": 1.3, "along a": 2.9, "along b": 4.2}, "electron_density_of_states_mass_mₑ": 2.5, "effective_density_of_conduction_states_at_300_K_per_cm3": 9.9e+19, "conduction_bottom_at": "zone-boundary point k = (1, 0, 0)", "distance_to_the_next_conduction_band_eV": 0.28, "hole_mass_mₑ": 2.8, "hole_masses_by_direction_mₑ": {"along c": 1.6, "along b": 3.3, "along a": 6.9}, "hole_density_of_states_mass_mₑ": 4.0, "effective_density_of_valence_states_at_300_K_per_cm3": 2e+20, "valence_top_at": "near k = (0, 0.55, 0)", "distance_to_the_next_valence_band_eV": 0.05}, "ground_state": {"method": "r²SCAN", "program": "dft", "energy_above_hull_meV_per_atom": 50, "magnetic_order": "none"}, "notes_on_the_results": {"notes": ["The remaining notes are on the crystal's structure and ground state.", "The crystal lies 50 meV per atom above another structure of this formula, a measured one (COD 8100807) in space group C2/c."]}, "run_times": {"this_property": ["r²SCAN single point with band energies (12 atoms, 75 k-points, bands at 58 k-points): 11 s on 4 vCPUs (AMD EPYC).", "r²SCAN single point with band energies, 4 runs (12 atoms, 75 k-points): from 12 s (bands at 320 k-points) to 31 s (bands at 270 k-points) on 16 vCPUs, summing to 79 s.", "BoltzTraP2, band interpolation and Boltzmann transport (12 atoms, 5 bands, 540 irreducible k-points): 6 s on 4 vCPUs (AMD EPYC).", "Together these used 22 vCPU-minutes."]}}